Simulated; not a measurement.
{"formula": "CoCl2·H2O", "space_group": "Pna2_1", "property": "lattice thermal conductivity", "of": {"temperature_K": 300}, "method": {"name": "harmonic phonons by finite displacements in r²SCAN+U+rVV10", "program": "Our DFT code for the forces and phonopy 4.13 for the interpolation, with our own scripts for the force constants and sums", "known_error": "In our tests of r²SCAN, 11 of 136 crystals with a measured structure had an imaginary mode, and in 7 crystals whose lowest mode was at 20i to 73i cm⁻¹, VASP's lay within 9 cm⁻¹ of it."}, "notes": ["Wavevectors q are in the reciprocal axes of the conventional cell.", "The remaining notes are on the crystal's structure and ground state.", "In our tests on five chlorides and bromides, the gap in r²SCAN with a U was up to 1.5 eV too narrow.", "r²SCAN+U+rVV10 can choose the wrong magnetic order, or give one to a crystal that really has none.", "With a U, an order of the d orbitals can distort a crystal far more than it really does."], "caution": "Some of these results are doubtful; see the notes after them.", "structure": {"cell": {"a": 8.766, "b": 11.14, "c": 3.503}, "sites": [["Co", "4a", 0.179, 0.0206, 0], ["O", "4a", 0.1646, 0.6513, 0.4928], ["H", "4a", 0.0549, 0.6402, 0.5158], ["H", "4a", 0.1899, 0.7362, 0.5119], ["Cl", "4a", 0.0316, 0.1281, 0.4977], ["Cl", "4a", 0.1892, 0.4101, 0.0025]], "relaxed_in": "r²SCAN+U+rVV10 (U = 2.3 eV on Co)", "starting_structure": "a measured one from the Crystallography Open Database"}, "values": {"conductivity_W_per_m_K": null}, "ground_state": {"method": "r²SCAN+U+rVV10", "program": "our DFT code", "energy_above_hull_meV_per_atom": 0, "magnetic_order": "antiferromagnetic"}, "notes_on_the_results": {"notes": ["No conductivity was calculated, since the Boltzmann equation needs every phonon to be real.", "There are imaginary modes at 2 of the 8 wavevectors that were calculated. The lowest calculated mode is 23i cm⁻¹ at q = (1/2, 0, 0). It has 41% of its kinetic energy on Cl, 33% on Co and 25% on O, and moves the atoms mostly along c. O moves furthest. So the crystal would probably distort at 0 K, unless zero-point motion prevents it. Heat can make such a structure stable, which harmonic phonons can't show.", "Its d or f orbitals are ordered, and how its modes split depends on which of their states the search found.", "The remaining notes are on the crystal's structure and ground state.", "The crystal's relaxation began in space group Pnma with 24 atoms in the primitive cell, and didn't keep that symmetry."]}, "run_times": {"this_property": ["Our DFT code, r²SCAN+U+rVV10 single point, 163 runs (spin-polarised): from 31 s (24 atoms, 48 k-points) to 3.1 min (48 atoms, 24 k-points) on 16 vCPUs (AMD EPYC), summing to 3.9 h.", "Our DFT code, PBEsol+U single point, 4 runs (24 atoms, spin-polarised): from 16 s (20 k-points, light settings) to 40 s (32 k-points) on 4 vCPUs (AMD EPYC), summing to 1.9 min.", "Our DFT code, PBEsol+U search for the lowest filling of the orbitals, 2 runs (24 atoms, 8 k-points, spin-polarised, light settings): 28 to 93 s each on 4 vCPUs (AMD EPYC).", "Our DFT code, PBEsol+U relaxation, 2 runs (24 atoms, spin-polarised): 41 s (144 k-points, 2 steps) and 44 s (32 k-points, 8 steps) on 16 vCPUs (AMD EPYC).", "Our DFT code, PBEsol+U single point with band energies, 3 runs (24 atoms, 144 k-points, spin-polarised): from 27 s (bands at 10 k-points) to 51 s (bands at 89 k-points) on 16 vCPUs (AMD EPYC), summing to 1.9 min.", "Our DFT code, PBEsol+U DFPT permittivity and Born charges with their ground state (24 atoms, 48 k-points, 64-point k-mesh for the field's response in a reduced basis, spin-polarised): 3.6 min on 16 vCPUs (AMD EPYC).", "phonopy, phonon spectrum and thermal properties from given force constants (24 atoms): 12 s on 4 vCPUs (Intel Xeon).", "phonopy, phonon density of states from given force constants (24 atoms): 2 s on 4 vCPUs (Intel Xeon).", "Together these used 65 vCPU-hours."]}}